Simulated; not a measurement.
{"material": "amorphous Al₀.₆Nb₀.₄O₁.₉ on GaAs", "family": "amorphous insulators on silicon, germanium and other cubic channels", "design": {"channel": "GaAs", "host": "Al", "guest": "Nb", "share": 0.4, "nitrogen": 0}, "what": "one cell of amorphous Al₀.₆Nb₀.₄O₁.₉", "formula": "Al23Nb15O72", "method": "Quenched from the melt with the learned potential PET-MAD, which also gave the vibrations, and relaxed with its cell in r²SCAN (our DFT code). The gap with vibrations is from one snapshot, so its difference from the gap at rest is noisy. A gap is at Γ. It passes over one filled level for every 20 anions, and up to as many empty ones that are spread over fewer than ten atoms. The number of empty levels that are passed over is 1 in r²SCAN, 1 in HSE06, and in dielectric-dependent PBE0 1 at rest and 4 in the snapshot. So those four gaps may not all end on the same level. With 1 empty level passed over in each, and the same filled ones, the gaps would be 3.68, 4.82, 6.01 and 5.66 eV. Our DFT code is version 0.2.0, and VASP is version 6.6.1, in our patched build r10. PET-MAD gives forces in two ways, as the gradient of its energy and by a quicker direct prediction, which needn't agree with it. This cell was quenched with the gradient, and the glasses in the method's own check against measurements with the direct forces. The optical permittivity is from r²SCAN in VASP.", "check_against_measurements": {"summary": "This method failed its check, against internal photoemission from one group on 12 channels and photoemission from seven groups on silicon. Between channels, a change in the insulator's conduction edge over the channel's valence edge was 0.68 eV off (root mean square), where 0.5 was allowed and predicting no change gives 0.70. A change of insulator was 0.69 eV off for electrons, against 0.64, and 0.87 for holes, against 0.92. Without silica, both were about twice as far off as predicting no change. Against internal photoemission, the conduction edges of insulators other than silica lay 0.5 eV too low on silicon, on average, and 0.5 eV too high on germanium. Barriers for holes were 0.7 eV too high on average, and Al₂O₃'s and HfO₂'s on silicon 0.9 to 2.3 eV too high. Nine of the alloy channels weren't compared, SiGe among them. The channel's gap, which the barrier for electrons subtracts, is unchecked, as are the density, the permittivity and the bonds.", "properties": {}}, "caveats": ["By our own rule, a cell is partly crystallised if its cations' strongest Bragg peak is over half a perfect crystal's. Glassy ones have 0.15 to 0.4 of it, and some lie between.", "The hybrid's gaps of these glasses can miss those of real films by about 2 eV either way. Silica's is 9.9 eV against a measured 8.9 (Afanas'ev and Stesmans, 2000)."], "quench_ps": 13.8, "partly_crystallised": false, "density_g_cm3": 3.69, "optical_permittivity_zz": 3.406, "gap_ev": {"r2scan": 3.684, "hse06": 4.819, "dielectric_dependent_pbe0": 6.011, "dielectric_dependent_pbe0_with_vibrations": 5.937}, "cations": {"Al": {"anions_around": 4.565, "median_bond_angstrom": 1.813}, "Nb": {"anions_around": 5.533, "median_bond_angstrom": 1.933}}, "largest_force_left_ev_angstrom": 0.05, "structure_from_learned_potential": {"lattice_angstrom": [[11.34, 0.0, 0.0], [0.0, 11.34, 0.0], [0.0, 0.0, 11.34]], "sites_fractional": [["Al", 0.0026, 0.9681, 0.3826], ["O", 0.3624, 0.9251, 0.9574], ["O", 0.1429, 0.3289, 0.1275], ["Nb", 0.8894, 0.7302, 0.6802], ["O", 0.9632, 0.6871, 0.1574], ["Nb", 0.183, 0.9036, 0.6245], ["O", 0.6588, 0.0472, 0.7589], ["O", 0.2829, 0.0376, 0.5234], ["O", 0.978, 0.5956, 0.6767], ["O", 0.1326, 0.8553, 0.1512], ["O", 0.6027, 0.4796, 0.3589], ["O", 0.1857, 0.2159, 0.8923], ["O", 0.6532, 0.5317, 0.1201], ["Nb", 0.3234, 0.2907, 0.8154], ["O", 0.5796, 0.8617, 0.9417], ["Al", 0.9339, 0.1321, 0.1294], ["O", 0.9688, 0.2321, 0.2465], ["Nb", 0.0498, 0.3522, 0.9777], ["O", 0.1202, 0.1001, 0.1193], ["O", 0.7576, 0.024, 0.9821], ["Nb", 0.5641, 0.4468, 0.0119], ["O", 0.4145, 0.5029, 0.0765], ["O", 0.501, 0.6979, 0.7676], ["Nb", 0.0996, 0.4608, 0.6819], ["O", 0.9498, 0.6055, 0.3936], ["Al", 0.4431, 0.1474, 0.1636], ["O", 0.7031, 0.1867, 0.3717], ["Al", 0.6136, 0.5918, 0.7476], ["O", 0.7253, 0.6856, 0.3162], ["Nb", 0.0862, 0.6268, 0.2728], ["O", 0.0454, 0.6887, 0.9299], ["O", 0.9263, 0.8755, 0.0121], ["O", 0.915, 0.9979, 0.2096], ["Al", 0.6829, 0.1622, 0.0385], ["Al", 0.3329, 0.6952, 0.4499], ["O", 0.7857, 0.7007, 0.9899], ["Al", 0.9603, 0.4463, 0.4014], ["Al", 0.5213, 0.0744, 0.7006], ["O", 0.9639, 0.8249, 0.3224], ["O", 0.6264, 0.5024, 0.8722], ["O", 0.0588, 0.4396, 0.5305], ["O", 0.5976, 0.2965, 0.0649], ["Al", 0.7082, 0.5348, 0.2639], ["O", 0.8289, 0.438, 0.2792], ["O", 0.8883, 0.3129, 0.4442], ["Nb", 0.2121, 0.9707, 0.0742], ["Al", 0.3708, 0.2953, 0.3316], ["O", 0.3544, 0.0169, 0.1531], ["O", 0.2621, 0.8046, 0.7506], ["O", 0.9617, 0.2175, 0.0007], ["Al", 0.9696, 0.8521, 0.162], ["Al", 0.4863, 0.9341, 0.0549], ["O", 0.1835, 0.0358, 0.7166], ["Al", 0.822, 0.2827, 0.3007], ["O", 0.5799, 0.5174, 0.6138], ["O", 0.4673, 0.1666, 0.3138], ["Al", 0.1102, 0.0936, 0.8356], ["O", 0.835, 0.1883, 0.6589], ["O", 0.2075, 0.6919, 0.357], ["O", 0.7066, 0.9183, 0.3083], ["O", 0.0706, 0.9066, 0.511], ["Nb", 0.4927, 0.4966, 0.4795], ["Al", 0.5604, 0.1898, 0.4344], ["O", 0.518, 0.8286, 0.167], ["O", 0.3458, 0.5598, 0.5238], ["O", 0.4482, 0.9361, 0.6931], ["O", 0.8831, 0.0592, 0.4313], ["O", 0.7782, 0.1683, 0.1696], ["Nb", 0.2812, 0.4437, 0.1494], ["Al", 0.1793, 0.1358, 0.4667], ["O", 0.8315, 0.8624, 0.8048], ["O", 0.4289, 0.3776, 0.892], ["O", 0.7419, 0.2312, 0.902], ["O", 0.2081, 0.4452, 0.9512], ["O", 0.1862, 0.5882, 0.1272], ["Al", 0.8581, 0.7299, 0.3875], ["O", 0.4811, 0.6773, 0.3922], ["Al", 0.9246, 0.6338, 0.0166], ["Al", 0.7808, 0.0524, 0.3077], ["O", 0.8416, 0.7766, 0.533], ["Al", 0.9919, 0.8959, 0.869], ["O", 0.3294, 0.6987, 0.9401], ["Al", 0.1235, 0.2039, 0.2468], ["O", 0.9597, 0.0533, 0.8254], ["O", 0.2489, 0.3669, 0.6903], ["O", 0.9549, 0.4794, 0.0143], ["O", 0.3415, 0.4502, 0.3011], ["Nb", 0.7982, 0.1209, 0.8011], ["O", 0.1303, 0.9622, 0.9251], ["O", 0.467, 0.323, 0.4642], ["Nb", 0.7475, 0.8563, 0.9458], ["O", 0.1915, 0.5833, 0.7612], ["O", 0.0251, 0.3742, 0.8023], ["O", 0.3593, 0.2769, 0.1606], ["O", 0.3169, 0.8245, 0.5332], ["Nb", 0.1956, 0.6141, 0.9221], ["O", 0.4925, 0.9083, 0.4041], ["O", 0.5242, 0.0897, 0.5465], ["Al", 0.9204, 0.1849, 0.5272], ["O", 0.0847, 0.4682, 0.2987], ["O", 0.7501, 0.6614, 0.7305], ["Al", 0.4159, 0.9586, 0.528], ["O", 0.5515, 0.0774, 0.0758], ["O", 0.4229, 0.1742, 0.7628], ["O", 0.2277, 0.246, 0.3627], ["Nb", 0.5794, 0.8078, 0.314], ["O", 0.0321, 0.8345, 0.7273], ["O", 0.114, 0.0664, 0.341], ["Nb", 0.4048, 0.8176, 0.8202], ["O", 0.0678, 0.1783, 0.5592]]}, "structure_after_r2scan": {"lattice_angstrom": [[10.99, 0.06, 0.096], [0.06, 11.216, 0.087], [0.096, 0.087, 11.562]], "sites_fractional": [["Al", 0.0231, 0.9543, 0.405], ["O", 0.3539, 0.9037, 0.9782], ["O", 0.1426, 0.3794, 0.0725], ["Nb", 0.8901, 0.7286, 0.6784], ["O", 0.954, 0.7, 0.1563], ["Nb", 0.1952, 0.902, 0.6391], ["O", 0.678, 0.0369, 0.7631], ["O", 0.2931, 0.0317, 0.5326], ["O", 0.9846, 0.5956, 0.6774], ["O", 0.1267, 0.8561, 0.1579], ["O", 0.6156, 0.4633, 0.3722], ["O", 0.1875, 0.2197, 0.8818], ["O", 0.6388, 0.5033, 0.1273], ["Nb", 0.3283, 0.2797, 0.8007], ["O", 0.5686, 0.8707, 0.9416], ["Al", 0.9408, 0.1498, 0.1223], ["O", 0.9917, 0.2356, 0.242], ["Nb", 0.0333, 0.3749, 0.9468], ["O", 0.1144, 0.1018, 0.1188], ["O", 0.7569, 0.0379, 0.9788], ["Nb", 0.5387, 0.4388, 0.0178], ["O", 0.3898, 0.4971, 0.0772], ["O", 0.5245, 0.7031, 0.7637], ["Nb", 0.108, 0.4607, 0.6669], ["O", 0.9464, 0.6108, 0.3874], ["Al", 0.4406, 0.1649, 0.1602], ["O", 0.7128, 0.1656, 0.361], ["Al", 0.6194, 0.5757, 0.7515], ["O", 0.72, 0.671, 0.3089], ["Nb", 0.0842, 0.6556, 0.2772], ["O", 0.0385, 0.7158, 0.9192], ["O", 0.9192, 0.8864, 0.0151], ["O", 0.8938, 0.0105, 0.2062], ["Al", 0.6766, 0.1698, 0.0455], ["Al", 0.3319, 0.6898, 0.4609], ["O", 0.7709, 0.7168, 0.0011], ["Al", 0.9658, 0.4466, 0.39], ["Al", 0.5404, 0.0648, 0.6974], ["O", 0.971, 0.8284, 0.3242], ["O", 0.6076, 0.4985, 0.8827], ["O", 0.0592, 0.4398, 0.5222], ["O", 0.5405, 0.2765, 0.0781], ["Al", 0.708, 0.5209, 0.262], ["O", 0.8414, 0.4365, 0.2731], ["O", 0.8929, 0.3055, 0.4352], ["Nb", 0.2093, 0.9677, 0.0737], ["Al", 0.361, 0.2922, 0.3459], ["O", 0.3501, 0.0273, 0.1498], ["O", 0.2642, 0.813, 0.7742], ["O", 0.9613, 0.226, 0.9829], ["Al", 0.9586, 0.8657, 0.1636], ["Al", 0.48, 0.9355, 0.0702], ["O", 0.1941, 0.0389, 0.7248], ["Al", 0.8344, 0.278, 0.289], ["O", 0.5787, 0.5012, 0.624], ["O", 0.4704, 0.1768, 0.3094], ["Al", 0.1044, 0.0974, 0.8347], ["O", 0.8228, 0.2027, 0.6595], ["O", 0.2069, 0.7075, 0.3696], ["O", 0.7325, 0.8822, 0.3445], ["O", 0.0871, 0.8831, 0.5218], ["Nb", 0.4975, 0.4784, 0.4876], ["Al", 0.5657, 0.1793, 0.4288], ["O", 0.5235, 0.8227, 0.1715], ["O", 0.3454, 0.5458, 0.5182], ["O", 0.4585, 0.93, 0.6991], ["O", 0.8955, 0.0445, 0.4469], ["O", 0.7867, 0.2134, 0.1492], ["Nb", 0.2535, 0.4596, 0.172], ["Al", 0.1819, 0.1302, 0.4819], ["O", 0.838, 0.8491, 0.8085], ["O", 0.4062, 0.3727, 0.8956], ["O", 0.7129, 0.2445, 0.9056], ["O", 0.1623, 0.4954, 0.8787], ["O", 0.1944, 0.6167, 0.1491], ["Al", 0.8425, 0.741, 0.3837], ["O", 0.4837, 0.6718, 0.397], ["Al", 0.9203, 0.6528, 0.0152], ["Al", 0.7918, 0.0274, 0.3329], ["O", 0.8366, 0.7693, 0.5338], ["Al", 0.9978, 0.8812, 0.8741], ["O", 0.345, 0.6741, 0.9128], ["Al", 0.1483, 0.1855, 0.2555], ["O", 0.9529, 0.0536, 0.8192], ["O", 0.2583, 0.3625, 0.6769], ["O", 0.9299, 0.4981, 0.9894], ["O", 0.3545, 0.4436, 0.3045], ["Nb", 0.7979, 0.1418, 0.808], ["O", 0.1266, 0.9676, 0.9285], ["O", 0.468, 0.3072, 0.4767], ["Nb", 0.7465, 0.8709, 0.9424], ["O", 0.2071, 0.6079, 0.6899], ["O", 0.0136, 0.366, 0.7759], ["O", 0.297, 0.2554, 0.1922], ["O", 0.3333, 0.8138, 0.5517], ["Nb", 0.1929, 0.6534, 0.8443], ["O", 0.4955, 0.9082, 0.4008], ["O", 0.5429, 0.0765, 0.5447], ["Al", 0.9162, 0.1838, 0.5321], ["O", 0.098, 0.4813, 0.2918], ["O", 0.7591, 0.6447, 0.7353], ["Al", 0.4296, 0.9485, 0.5347], ["O", 0.5606, 0.0666, 0.0977], ["O", 0.4483, 0.1715, 0.7605], ["O", 0.2168, 0.2503, 0.3923], ["Nb", 0.577, 0.7943, 0.3179], ["O", 0.043, 0.8331, 0.7289], ["O", 0.1311, 0.0539, 0.351], ["Nb", 0.4283, 0.8115, 0.8355], ["O", 0.0632, 0.1612, 0.5728]]}, "run_times": ["r²SCAN and HSE06 on the channel's crystal in our DFT code (8 atoms): 46 s on 16 vCPUs (Intel Xeon).", "melt and quench of the insulator on the channel with PET-MAD, 10 runs (239 atoms): 715 to 1,659 s each on 16 vCPUs (AMD EPYC, Intel Xeon).", "r²SCAN relaxation of the stack in our DFT code, 10 runs (239 atoms): 242 to 901 s each on 16 vCPUs (Intel Xeon).", "melt, quench and vibrations of the glass with PET-MAD, on its energy's gradient, 6 runs (110 atoms): 4,054 to 4,277 s each on 4 vCPUs (AMD EPYC).", "r²SCAN relaxation of the glass in our DFT code, 6 runs (110 atoms): 140 to 361 s each on 16 vCPUs (AMD EPYC, Intel Xeon).", "levels of the glass in our DFT code, once with HSE06 and twice with dielectric-dependent PBE0, 6 runs (110 atoms): 184 to 586 s each on 16 vCPUs (AMD EPYC, Intel Xeon)."]}